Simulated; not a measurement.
{"formula": "Dy3InC", "space_group": "Pm-3m", "property": "Bader charges", "method": {"name": "r²SCAN, with Bader's analysis of the density", "program": "our DFT code", "known_error": "In our tests on ten compounds of lanthanides with 4f in the core, our DFT code's charge on the lanthanide was 0.03 to 0.08 e higher than VASP's, and no other element's differed by more."}, "notes": ["A Bader charge is not an oxidation state: in a salt it's usually smaller, and in an alloy it also counts how the atoms share the space.", "Our own script averages the atoms' charges, and gives any maximum of the density on a bond between two like atoms of a non-metal or metalloid to those atoms.", "Electrons between the atoms, as in an electride, count as an atom's unless the density has a maximum there.", "The remaining notes are on the crystal's structure and ground state.", "Dy is calculated as trivalent, with its 4f electrons held in the core, so their moment and levels are left out. Its PAW file is pslibrary's, regenerated with an added f projector that was set by agreement with VASP."], "caution": "The crystal's structure or ground state is in some doubt; see the notes after the results.", "structure": {"cell": {"a": 4.904}, "sites": [["Dy", "3c", 0, 0.5, 0.5], ["In", "1a", 0, 0, 0], ["C", "1b", 0.5, 0.5, 0.5]], "relaxed_in": "r²SCAN", "starting_structure": "a calculated one from the Materials Project"}, "values": {"mean_charges_e": {"Dy": 1.47, "In": -2.18, "C": -2.23}, "mean_basin_volumes_Å3": {"Dy": 18.8, "In": 43.7, "C": 17.9}}, "ground_state": {"method": "r²SCAN", "program": "our DFT code", "energy_above_hull_meV_per_atom": 0, "magnetic_order_without_4f_moments": "none"}, "notes_on_the_results": {"notes": ["The remaining notes are on the crystal's structure and ground state.", "The ground state's bands, in r²SCAN, touch or overlap only slightly, and that functional can close a real gap."]}, "run_times": {"this_property": ["Our DFT code, r²SCAN single point with Bader charges (5 atoms, 686 k-points): 8 s on 4 vCPUs (AMD EPYC)."]}}